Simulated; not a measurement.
{"material": "amorphous Hf₅₆Zr₂₀La₁₉Y₅ oxide", "nominal_atomic_percent": {"Hf": 19.44, "La": 6.6, "O": 65.28, "Y": 1.74, "Zr": 6.94}, "how_its_cells_were_made": "The learned potential PET-MAD-S 1.6 cooled 6 melts of about 99 atoms (starting temperature 4200 to 4500 K) at 95 to 840 K/ps, with its pressure corrected to DFT's, to 45% of their starting temperature, and then to 300 K in a few ps. VASP, in r²SCAN+rVV10 without spin, then relaxed each glass's atoms and volume at 0 K. Springs kept the hot anions from pairing. So fast a quench leaves more disorder than a real glass has, and the composition may really crystallise or unmix.", "cell": "Number 5 of 6. One cell's values scatter about the glass's.", "atoms_in_the_cell": {"Hf": 19, "La": 6, "O": 64, "Y": 2, "Zr": 7}, "structure": {"method": "A learned potential's quench, last relaxed in r²SCAN+rVV10 by our DFT code.", "cubic_cell_side_angstrom": 10.866, "positions_angstrom": {"Hf": [[4.83, 4.69, 4.98], [8.61, 1.65, 1.39], [5.13, 3.23, 0.76], [6.5, 6.65, 7.8], [3.78, 1.15, 7.32], [2.6, 4.88, 2.42], [4.37, 4.02, 8.5], [0.14, 6.57, 10.79], [7.63, 6.55, 4.92], [8.22, 5.24, 0.24], [9.53, 4.65, 3.17], [1.46, 3.77, 9.73], [1.49, 1.24, 1.3], [9.49, 4.91, 8.16], [4.87, 10.33, 0.75], [7.2, 10.37, 3.3], [2.16, 8.87, 1.96], [7.35, 9.89, 6.84], [6.86, 1.8, 9.3]], "La": [[1.02, 3.45, 5.73], [4.61, 8.66, 4.84], [10.66, 10.72, 4.25], [8.45, 9.51, 10.11], [7.74, 2.32, 5.68], [3.93, 1.7, 3.66]], "O": [[8.74, 6.34, 6.77], [3.05, 10.57, 8.51], [0.31, 8.52, 2.78], [8.67, 1.05, 10.24], [4.69, 7.63, 7.11], [5.95, 3.54, 9.69], [9.47, 6.61, 3.96], [3.86, 5.0, 6.74], [6.88, 8.07, 6.0], [2.78, 2.71, 8.25], [0.64, 4.83, 3.4], [9.98, 8.29, 0.35], [1.65, 5.24, 0.49], [6.47, 4.8, 0.97], [5.36, 2.32, 7.66], [6.76, 2.06, 0.56], [10.5, 8.69, 5.31], [10.39, 6.78, 8.92], [0.74, 6.03, 6.43], [8.9, 3.61, 1.5], [7.44, 5.26, 3.33], [2.75, 1.45, 5.69], [1.19, 8.49, 7.67], [10.48, 1.44, 6.15], [4.13, 9.12, 2.31], [10.53, 1.32, 2.04], [4.23, 6.14, 1.31], [8.43, 3.18, 8.17], [7.28, 8.13, 3.37], [9.05, 10.0, 2.44], [4.57, 3.97, 2.61], [10.17, 4.64, 10.14], [0.25, 3.59, 8.01], [2.35, 6.92, 2.76], [2.38, 5.48, 8.85], [2.14, 2.85, 2.17], [7.82, 5.72, 9.19], [7.8, 0.77, 7.73], [5.24, 10.39, 6.9], [4.22, 1.36, 1.24], [6.74, 10.24, 1.3], [0.92, 2.0, 10.36], [9.8, 6.01, 1.46], [7.8, 1.46, 3.2], [5.4, 10.76, 4.03], [3.1, 7.96, 8.9], [1.76, 7.85, 0.11], [5.35, 6.49, 4.11], [5.63, 0.13, 9.68], [2.61, 7.8, 5.41], [10.77, 10.41, 9.31], [6.71, 8.55, 8.6], [5.06, 5.96, 9.1], [6.49, 5.3, 6.21], [3.56, 3.87, 10.46], [9.41, 3.79, 4.96], [8.99, 9.21, 7.75], [5.57, 2.88, 4.95], [4.69, 8.56, 10.6], [2.34, 10.33, 0.41], [1.9, 10.78, 2.95], [8.1, 10.6, 5.16], [2.9, 4.36, 4.44], [7.59, 7.11, 0.94]], "Y": [[0.86, 6.96, 4.34], [10.1, 1.46, 8.35]], "Zr": [[3.49, 6.53, 10.37], [6.05, 6.41, 2.15], [4.73, 9.18, 8.61], [9.21, 8.0, 2.29], [1.58, 9.5, 9.45], [2.62, 6.86, 7.19], [10.29, 7.87, 7.08]]}}, "density": {"method": "The volume that VASP's r²SCAN+rVV10 gave after the learned potential's quench.", "known_error": "It was 4% from the measured density (root mean square) in 45 oxide glasses and dense films.", "g_per_cm3": 7.85}, "thermal_conductivity": {"method": "Calculated by the harmonic theory of Allen and Feldman, in r²SCAN+rVV10 without spin, by our plane-wave PAW DFT code. That relaxed the cell's atoms again at its volume, to 0.003 eV/Å, and found its force constants by perturbation theory, at 500 eV and Γ. They were interpolated to 4×4×4 wavevectors, with the long-ranged forces of the Born charges. A mode's diffusivity sums its couplings to the others by the heat flux, and we gave that sum's delta function a Gaussian's standard deviation of 1.1 meV, which is four spacings of the lower half of the modes. The modes have Bose–Einstein statistics, and the structure is frozen at every temperature. Anharmonicity, the long free paths of sound waves, any electrons' heat and a film's interfaces are left out.", "known_error": "It usually reads low, and it failed its check on films. For about 55 bulk oxide glasses at room temperature, it gave a median 0.8 of the measured value, and 0.65 to 1.1 for eight in ten. About a quarter of those were measured as diffusivities, which we multiplied by our own heat capacities. For 19 oxide and nitride films the median was 0.8 too, but that range was 0.5 to 1.6, and it predicted the changes between one laboratory's films no better than assuming none. In–Zn and In–Ga–Zn oxides read 0.45 to 0.75, and no oxide of Hf or Zr could be checked. Other temperatures are nearly unchecked, and the cold values can be much lower still, as Si₃N₄'s was at 100 K.", "at_300_k_w_per_m_k": 0.862, "along_x_y_and_z_at_300_k_w_per_m_k": [0.861, 0.838, 0.887], "by_temperature_w_per_m_k": {"100 K": 0.437, "150 K": 0.599, "200 K": 0.718, "250 K": 0.803, "300 K": 0.862, "400 K": 0.935, "500 K": 0.976, "600 K": 0.999}}, "dielectric_response": {"method": "Perturbation theory in r²SCAN+rVV10 by our DFT code, on a shifted 2×2×2 mesh, with the ions' part from the harmonic modes at Γ. One soft mode can dominate that part in a cell.", "known_error": "These weren't themselves checked against measurements. In 356 oxide cells both constants were a median 2% above those of a method in VASP, whose static constant erred by about 25% against measured oxides. That one was 1.6 to 1.8 times too high for five of nine films with much La or Zr, and only 0.4 to 0.6 of the four highest measured constants, those of Nb₂O₅, SrTa₂O₆, LaLuO₃ and a bismuth borate.", "electronic_dielectric_constant": 4.43, "static_dielectric_constant": 23.9, "mean_born_charges_e": {"Hf": 4.96, "La": 4.31, "O": -2.55, "Y": 3.81, "Zr": 5.04}}, "notes_on_the_results": {"remarks": ["1 of the 6 melts showed Bragg peaks at first, and ended amorphous only when cooled again, faster."]}, "run_times": ["r²SCAN+rVV10 relaxation, perturbation theory with a field and Allen–Feldman sums in our DFT code (98 atoms): 813 s on 16 vCPUs (AMD EPYC)."]}